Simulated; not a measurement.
{"formula": "SnRuS", "space_group": "P2_1/c", "property": "Bader charges", "method": {"name": "r²SCAN, with Bader's analysis of the density", "program": "our DFT code", "known_error": "In our tests on over 100 crystals, our DFT code's and VASP's mean charges of an element differed by 0.01 e in the median, and by about 0.3 e at most, in perchlorates, where our DFT code's match a calculation with all the electrons."}, "notes": ["A Bader charge is not an oxidation state: in a salt it's usually smaller, and in an alloy it also counts how the atoms share the space.", "Our own script averages the atoms' charges, and gives any maximum of the density on a bond between two like atoms of a non-metal or metalloid to those atoms.", "Electrons between the atoms, as in an electride, count as an atom's unless the density has a maximum there.", "The values leave out spin–orbit coupling."], "values": {"mean_charges_e": {"Sn": 0.61, "Ru": 0.01, "S": -0.62}, "mean_basin_volumes_Å3": {"Sn": 21.1, "Ru": 16.9, "S": 18.7}}, "structure": {"cell": {"a": 6.228, "b": 6.149, "c": 6.255, "beta": 108.86}, "sites": [["Sn", "4e", 0.1386, 0.13, 0.3757], ["Ru", "4e", 0.3081, 0.5206, 0.3128], ["S", "4e", 0.3549, 0.6396, 0.672]], "relaxed_in": "r²SCAN", "starting_structure": "a calculated one from the Alexandria database"}, "ground_state": {"method": "r²SCAN", "program": "our DFT code", "energy_above_hull_meV_per_atom": 83, "magnetic_order": "none"}, "run_times": {"this_property": ["Our DFT code, r²SCAN single point with Bader charges (12 atoms, 392 k-points): 17 s on 16 vCPUs (AMD EPYC)."]}}